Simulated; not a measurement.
{"step": "Ru(Me-amd)2(CO)2* → Ru(CH3NC(CH3)NCH2)(Me-amd)(CO)2* + H*", "covered_by": "CH3CH(CH2)CH3*, 3 in the cell, or 1.9 a nm²", "abbreviations": {"CH3CH(CH2)CH3": "isobutyl, C4H9", "Me-amd": "N,N'-dimethylacetamidinate, C4H9N2"}, "face": "RuAl(100)", "about": "Part of a network of reactions for the thermal atomic layer deposition of RuAl on itself. The slab was cut from the crystal at rev-vdW-DF2's lattice (a = 2.993 Å), and is 8.8 Å thick, with its lowest 57% of atoms held and Al outermost. In rev-vdW-DF2 it had the lowest surface energy of 8 endings of 5 low-index faces that aren't polar, each in its smallest cell, at chemical potentials midway between those of the film's equilibria with its two neighbouring solids. In rev-vdW-DF2's tests of this slab with Cl, CO and an adatom, a finer k-mesh than the energies' moved an energy of adsorption by up to 0.02 eV (0.9%), a wider cell (where the site was the same) by 0.02 eV (0.9%), and more held layers by 0.02 eV (1.2%), where the percentages are of those energies' mean size.", "method": "Plane-wave PAW DFT in our DFT code. rev-vdW-DF2 made the structures and vibrations, from starts that learned potentials proposed, and r²SCAN+rVV10, optB88-vdW and RPBE are single points on those structures. optB88-vdW is close kin to rev-vdW-DF2, so their agreement shows little. RPBE has no dispersion, so it binds large fragments too weakly, to the slab and to each other. A star marks what is adsorbed. Energies are electronic, with no zero-point energy unless they say so. PET-MAD ran with D3 dispersion. The slab is Al72Ru54, with its lowest 72 atoms held, in a cell of 1.61 nm² by 30 Å, with a dipole correction. Its k-mesh is 2×2 shifted for structures and 3×3 for energies, which are extrapolated from a Gaussian smearing of 0.2 eV. Each energy had a search for lower electronic states. rev-vdW-DF2's also tested for a magnet, and the other methods have spin only where it found one. In a bond or a structure the slab's atoms are marked (s) and the layer's (l), and z is from the slab's highest atom under the layer alone. Atoms count as bonded within 1.22 times the sum of their covalent radii plus 0.1 Å, and hollows of different stacking aren't told apart. Wavenumbers are with the slab held still, so by the reduced mass the stretch of a bond to one of its atoms is too low, by up to about half where that atom is much the lighter. The layer is held still too, so the stretch of a heavy atom's bond to one of its light atoms can be several times too low. The layer's copies are spectators, and whatever the equation names is added to them. Every structure has that same count, which stay whole on the slab but are arranged anew, and its energy is taken against the layer alone, as its own search arranged it, which needn't be the lowest way. What is added can squeeze the spectators into the rest of a small cell, which can cost more than on a wide face at this coverage. Only a metal atom that is added, bare or in a complex, may bond to spectators, and not if one of its ligands is their like. Any other bond to one counts as another species, and so as another step. Whether such a layer would form, or last at a process's temperature, isn't tested here. Each reactant and product is at its lowest found, in a cell of its own with the whole layer. But Ru(Me-amd)2(CO)2* was sought by landing the free molecule, so a lower form may lie behind a barrier. A path may pass through such a form, and the values still count from the given one.", "the_layer_alone_in_rev-vdW-DF2": {"copies_by_their_bonds": {"C to 1 Al": 3}}, "search": "The learned potential PET-MAD began 18 scans and 40 guesses with the bonds half made, tried tops in 112 further arrangements of the spectators, and refined the lowest. Another search began from a low pose of Ru(Me-amd)2(CO)2* that DFT had relaxed. DFT tried only the lowest few paths, and a lower one may exist. Moves between sites, of the spectators too, are taken to be faster than the step.", "known_errors": ["Against 15 barriers of small molecules on Ru, Rh, Ir and NiAl, derived from measurements (three are those of functionals that match molecular beams, one of them RPBE), the mean absolute error was 0.41 eV (46% of the mean size) in rev-vdW-DF2, 0.50 (55%) in r²SCAN+rVV10, 0.35 (39%) in optB88-vdW and 0.16 (18%) in RPBE. On average rev-vdW-DF2 put the 7 from the gas 0.56 eV (77%) too low, the 5 splittings on the surface 0.29 eV (31%) too low and the 3 recombinations 0.28 eV (22%) too high. In rev-vdW-DF2, 29 differences between them of over 0.2 eV (0.87 on average) were 58% off, and 86% had the right sign. So rev-vdW-DF2 missed our pass mark (0.2 eV and 25%, with differences under 50% off and 85% right in sign). RPBE met it. Trends between faces are barely tested. No measured case had a halogen, a precursor or a large ligand, or was on Mo or a silicide.", "In all 26 whole reactions that were checked against tabulated enthalpies (of metal halides, carbonyls and RuO₄), all four methods put the way from the gaseous precursor to the film too far uphill, by a mean 1.6 to 1.9 eV a molecule (47% to 57% of the mean size). Their spread doesn't show this error, and how it's shared among the steps is unknown.", "That check is of clean faces. Among spectators only two values were checked, water's binding among O on Ru and CO's barrier to burning among O on Rh (with 0.44 of a layer, against the measured 0.5), and the mean absolute error was 0.18 eV (20% of the mean size) in rev-vdW-DF2, 0.33 (37%) in r²SCAN+rVV10, 0.18 (21%) in optB88-vdW and 0.27 (30%) in RPBE. These are too few for a pass.", "A lower arrangement may exist. A fragment that is no step's reactant has seldom had such a start.", "Of 161 random states and tops on covered faces, a search twice as long from another seed found one lower by over 0.1 eV for 29 (18%), by 1.12 eV at most, and only a higher one for 25. It found one for 1 of the 2 that had none.", "In 14 random cases with no spin in the narrower cells, VASP's r²SCAN+rVV10 gave the saddles' heights over their two ends within 0.008 eV of this program's on average (1.0% of their mean size), and 0.04 eV at worst."], "outcome": "The top is a saddle that was converged on DFT's forces, with a negative curvature along its mode. DFT relaxations from its two sides gave the structures before and after it. Those could stop at 0.05 eV/Å, so either may be a shelf and no true minimum.", "top_above_the_reactants_eV": {"covered": {"rev-vdW-DF2": 1.17}, "clean": {"rev-vdW-DF2": 1.59, "r²SCAN+rVV10": 1.66, "optB88-vdW": 1.7, "RPBE": 1.6}}, "top_above_the_free_molecule_eV": {"covered": {"rev-vdW-DF2": -1.35, "r²SCAN+rVV10": -1.39, "optB88-vdW": -1.67, "RPBE": 1.57, "range": "3.24 eV, 217% of their mean size (0.32 eV without RPBE)", "signs": "differ, but only by RPBE's"}, "clean": {"rev-vdW-DF2": -0.6, "r²SCAN+rVV10": -0.57, "optB88-vdW": -0.73, "RPBE": 1.53}}, "rise_of_the_top_from_the_clean_face_eV": {"rev-vdW-DF2": -0.76, "r²SCAN+rVV10": -0.82, "optB88-vdW": -0.95, "RPBE": 0.04, "range": "0.99 eV, 154% of their mean size (0.19 eV without RPBE)", "signs": "differ, but only by RPBE's"}, "rates": {"about": "By transition-state theory, at kT/h over the highest in free energy of the top and the two sides, with no tunnelling, diffusion or count of equivalent paths. Where two fragments meet, a constant is per site, and is to be multiplied by both coverages. The adsorbate's atoms vibrate harmonically on a rigid slab, with imaginary modes and those under 50 cm⁻¹ raised to that, which understates the entropy of what is loosely bound. They leave out the layer's own vibrations and the entropy of its arrangements. The products apart have no energy here, so no rise to them is counted.", "°C": [200, 300, 400], "forward": {"rev-vdW-DF2_zero_point_change_to_the_top_eV": -0.17, "rev-vdW-DF2_prefactor_over_the_top_at_300_°C_per_s": "1.7e+12", "log10_rate_constant_per_s": {"rev-vdW-DF2": [1.5, 3.4, 4.8], "r²SCAN+rVV10": [1.0, 3.0, 4.4], "optB88-vdW": [0.7, 2.7, 4.2], "RPBE": [0.6, 2.7, 4.2], "range": [0.9, 0.7, 0.6], "range_without_RPBE": [0.8, 0.7, 0.6]}}, "from_the_gas": {"about": "Of an ideal gas that is trapped at every collision, and then either leaves or takes this step, on 15 sites a nm². It assumes a free way to where the path begins, which may be a ready hole in the layer, so the real chance may be orders of magnitude lower.", "collisions_per_site_and_s_at_10_Pa": [4500.0, 4100.0, 3700.0], "log10_chance_per_collision_if_the_way_in_is_free": {"rev-vdW-DF2": [0.0, 0.0, 0.0], "r²SCAN+rVV10": [0.0, 0.0, 0.0], "optB88-vdW": [0.0, 0.0, 0.0], "RPBE": [-25.5, -22.8, -20.9], "range": [25.5, 22.8, 20.9], "range_without_RPBE": [0.0, 0.0, 0.0]}}}, "in_rev-vdW-DF2": {"apart": {"Ru(Me-amd)2(CO)2*": "Ru to 1 Al; N to 1 Al; C to 1 Al (×2); O to 1 Al (×2)"}, "along_the_path": {"before": {"eV_against_the_top_on_the_structures_mesh": -1.17, "parting_C17–H20_Å": 1.1, "bonded": "Ru to 1 Al; N to 1 Al; C to 1 Al (×2); O to 1 Al (×2)"}, "top": {"eV_against_the_top_on_the_structures_mesh": 0.0, "parting_C17–H20_Å": 1.49, "bonded": "Ru to 1 Al; C to 1 Al (×3); H to 1 Al; N to 1 Al; O to 1 Al (×2)"}, "after": {"eV_against_the_top_on_the_structures_mesh": -1.2, "parting_C17–H20_Å": 2.48, "bonded": "Ru to 1 Al; C to 1 Al (×3); H to 1 Ru; N to 1 Al; O to 1 Al (×2)"}}, "at_the_top": {"bonds_to_the_slab_Å": {"Ru1–Al(s)": [3.04], "C17–Al(s)": [2.33], "H20–Al(s)": [1.79], "N21–Al(s)": [1.95], "C32–Al(s)": [2.47], "O33–Al(s)": [2.08], "C34–Al(s)": [2.05], "O35–Al(s)": [1.99]}, "own_bonds_Å": {"Ru1–N6": 2.12, "C2–N6": 1.44, "N6–C7": 1.33, "C7–C8": 1.5, "Ru1–N12": 2.1, "C7–N12": 1.34, "N12–C13": 1.44, "C17–N21": 1.45, "N21–C22": 1.34, "C22–C23": 1.51, "Ru1–N27": 2.11, "C22–N27": 1.34, "N27–C28": 1.46, "Ru1–C32": 1.81, "Ru1–C34": 1.99, "C34–O35": 1.28}, "bader_charge_e": -2.61, "bader_charges_e": {"Ru1": 0.99, "C2": 0.37, "N6": -1.1, "C7": 1.03, "C8": 0.01, "N12": -1.15, "C13": 0.38, "C17": -0.04, "N21": -1.35, "C22": 1.01, "C23": 0.0, "N27": -1.13, "C28": 0.31, "C32": 0.47, "O33": -1.29, "C34": 0.09, "O35": -1.29}, "work_function_eV": {"the_layer_alone": 3.75, "with_it": 3.19}, "wavenumbers_cm-1": "1363i 46 53 65 74 77 89 103 109 115 119 134 148 150 154 162 165 172 178 186 198 226 238 250 259 274 281 299 323 335 339 380 395 424 445 455 524 530 538 544 552 565 578 615 641 730 785 805 924 938 988 995 1005 1023 1057 1076 1076 1082 1094 1105 1111 1123 1135 1137 1199 1258 1338 1344 1359 1376 1379 1392 1399 1413 1414 1417 1420 1428 1432 1433 1443 1447 1451 1472 1502 1506 1527 1617 2865 2872 2888 2903 2916 2919 2949 2951 2955 2956 2983 2983 2991 2998 3007 3054 3058", "to_the_nearest_spectators_Å": ["H4–H(l) 2.18", "H18–H(l) 2.29", "H31–H(l) 2.33"], "structure_Å": "Ru1 0.00 0.00 2.67; C2 3.09 -0.89 3.33; H3 3.76 -0.98 4.20; H4 3.47 -0.05 2.72; H5 3.18 -1.81 2.72; N6 1.73 -0.61 3.73; C7 1.04 -1.35 4.58; C8 1.61 -2.39 5.50; H9 2.70 -2.31 5.56; H10 1.36 -3.40 5.14; H11 1.20 -2.29 6.52; N12 -0.26 -1.06 4.47; C13 -1.33 -1.77 5.13; H14 -0.96 -2.35 5.99; H15 -1.83 -2.47 4.44; H16 -2.09 -1.07 5.50; C17 -3.60 -2.76 1.81; H18 -4.65 -2.64 2.14; H19 -3.11 -3.50 2.47; H20 -2.99 -3.29 0.55; N21 -2.86 -1.52 1.69; C22 -2.99 -0.51 2.56; C23 -4.20 -0.45 3.47; H24 -4.15 0.37 4.19; H25 -4.29 -1.40 4.02; H26 -5.12 -0.35 2.86; N27 -2.06 0.44 2.56; C28 -2.33 1.74 3.18; H29 -2.10 1.76 4.26; H30 -3.38 2.05 3.04; H31 -1.70 2.50 2.69; C32 0.82 1.42 1.90; O33 1.50 2.43 1.80; C34 0.55 -1.43 1.40; O35 -0.01 -2.55 1.66; Al(s) -0.31 0.87 -0.22; Al(s) -4.59 -3.30 -0.23; Al(s) -2.41 -1.17 -0.17; Al(s) 1.80 2.98 -0.19; Al(s) 1.76 -1.19 -0.23; Al(s) -0.27 -3.31 -0.16; H(l) 4.29 1.91 2.25; H(l) -6.21 -3.16 3.74; H(l) -0.37 4.40 2.53"}}, "notes": ["The two faces' tops are bound in unlike ways, so their difference includes a change of path.", "In RPBE the reactant lies above the free molecule at this structure, so barriers and rates from that state mean little there."], "doubts": ["The barrier to getting through the layer from the gas has no estimate here, and may be what limits this step."], "run_times": ["a search for a fragment's layers with the learned potential PET-MAD (269 atoms): 10,760 s on 16 vCPUs (AMD EPYC).", "anneals by molecular dynamics, and relaxations with a learned potential, and not DFT (165 atoms): 103 s on one shared H100.", "relaxations with a learned potential, and not DFT (165 atoms): 2 s on one shared H100.", "rev-vdW-DF2 relaxation of a slab in our DFT code, 4 runs (165 atoms): 365 to 1,271 s each on 16 vCPUs (AMD EPYC, Intel Xeon).", "rev-vdW-DF2 single point on a slab in our DFT code, with a search for lower electronic states, 3 runs (165 atoms): 59 to 445 s each on 16 vCPUs (AMD EPYC, Intel Xeon).", "a search for a fragment's poses with the learned potential PET-MAD (161 atoms): 1,604 s on 16 vCPUs (AMD EPYC).", "a search for a step's saddles with the learned potential PET-MAD, 3 runs (161 to 200 atoms): 4,212 to 5,742 s each on 16 vCPUs (AMD EPYC, Intel Xeon).", "a search for a fragment's poses among spectators with the learned potential PET-MAD (200 atoms): 4,339 s on 16 vCPUs (AMD EPYC).", "rev-vdW-DF2 search for a saddle and its ends in our DFT code, with the learned potential PET-MAD choosing the steps, 2 runs (200 atoms): 1,855 to 7,449 s each on 16 vCPUs (AMD EPYC, Intel Xeon).", "r²SCAN+rVV10 single point on a slab in our DFT code, with a search for lower electronic states, 2 runs (165 to 200 atoms): 308 to 687 s each on 16 vCPUs (AMD EPYC, Intel Xeon).", "optB88-vdW single point on a slab in our DFT code, with a search for lower electronic states, 2 runs (165 to 200 atoms): 137 to 174 s each on 16 vCPUs (AMD EPYC, Intel Xeon).", "RPBE single point on a slab in our DFT code, with a search for lower electronic states, 2 runs (165 to 200 atoms): 91 to 315 s each on 16 vCPUs (AMD EPYC, Intel Xeon).", "a run of our DFT code that needed more memory (200 atoms): 767 s on 16 vCPUs (Intel Xeon).", "rev-vdW-DF2 single point on a slab in our DFT code, with a search for lower electronic states (200 atoms): 202 s on 32 vCPUs (AMD EPYC).", "rev-vdW-DF2 force constants of an adsorbate by finite differences in our DFT code, 6 runs (200 atoms): 927 to 3,595 s each on 16 vCPUs (AMD EPYC, Intel Xeon)."]}